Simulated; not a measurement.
{"formula": "Sr2InTaO6", "space_group": "C2/m", "property": "point defect", "of": {"defect": "Ta on In's site"}, "method": {"name": "r²SCAN supercell at one k-point, searched from several starting structures in PBEsol, corrected for its size, and set against HSE06's band edges", "program": "VASP 6.6.1, with our DFT code for the band edges and the permittivity, and pydefect 0.10.1 for the correction", "known_error": "This sort of defect wasn't checked systematically, but donors' levels deeper than 0.1 eV were 0.4 eV from measured ones on average, and anion vacancies' 0.6 eV; formation energies were 0.5 eV off for Schottky and Frenkel pairs, nearly all in halides, and a like calculation of neutral oxygen vacancies was 0.8 eV off."}, "notes": ["Charges from +2 to −4 were calculated, in a supercell of 60 atoms whose images lie 9.9 Å apart. There, at one mean-value k-point, away from Γ, VASP relaxed 27 defect structures with PBEsol, and then, with r²SCAN, the best at each charge that the defect held. A relaxation stops, often at its first step in the second functional, once it is predicted to gain under 4 meV more in the first or 8 meV in the second, and that gain is counted. One that runs out of steps may have up to 50 meV left. The size correction (after Kumagai and Oba) uses a static permittivity of 18 to 32 by axis.", "Where Ta has a partly filled d or f shell, its levels are less sure, since r²SCAN misplaces such a shell.", "The remaining notes are on the crystal's structure and ground state.", "In a wide-gap oxide of Ti, V, Nb, Ta, Mo or W, the gap in r²SCAN is typically 0 to 15% below the measured edge of absorption, by our tests."], "caution": "Some of these results are doubtful; see the notes after them.", "structure": {"cell": {"a": 9.923, "b": 5.746, "c": 5.785, "beta": 125.39}, "sites": [["Sr", "4i", 0.2495, 0, 0.7412], ["In", "2a", 0, 0, 0], ["Ta", "2d", 0, 0.5, 0.5], ["O", "4i", 0.261, 0, 0.1848], ["O", "8j", 0.0415, 0.2585, 0.3029]], "relaxed_in": "r²SCAN", "starting_structure": "a calculated one from the Materials Project"}, "values": {"host_band_gap_eV": 5.72, "stable_charges": null, "transition_levels": [{"charges": "+2/+1", "above_valence_band_eV": 4.88, "below_conduction_band_eV": 0.84}, {"charges": "+1/0", "above_valence_band_eV": 5.08, "below_conduction_band_eV": 0.65}, {"charges": "0/-1", "above_valence_band_eV": 5.13, "below_conduction_band_eV": 0.59}, {"charges": "-1/-2", "above_valence_band_eV": null, "below_conduction_band_eV": null}], "formation_energy_with_fermi_level_at_valence_band_top_eV": {"+2": -7.07, "+1": -2.18, "0": 2.9, "-1": 8.03, "-2": null}, "formation_energy_with_fermi_level_in_mid_gap_eV": -1.34, "growth_for_these_energies": {"favours_the_defect": "most", "chemical_potentials_from_elements_at_0_K_eV": {"Ta": -3.71, "In": 0.0}, "in_equilibrium_with": ["elemental In", "solid Sr₅Ta₄O₁₅ from the Materials Project"]}, "opposite_growth": {"chemical_potentials_from_elements_at_0_K_eV": {"Ta": -10.2, "In": -3.22}, "in_equilibrium_with": ["O₂ gas at 1000 K and 1 bar", "solid SrIn₂O₄ from the Materials Project", "solid SrO from the Materials Project"], "adds_to_formation_energy_eV": 3.27}, "unpaired_electrons": {"+2": 0, "+1": 1, "0": 2, "-1": 3, "-2": 0}, "capture_of_a_carrier": {"charge_before": 1, "captures": "hole", "zero_phonon_line_eV": 4.88, "relaxation_energy_eV": 0.88, "mean_phonon_energy_meV": 87, "huang_rhys_factor": 10.1, "classical_barrier_to_nonradiative_capture_eV": 4.59, "emission_peak_if_radiative_eV": 4.01, "emission_width_at_300_K_eV": 0.67}}, "ground_state": {"method": "r²SCAN", "program": "our DFT code", "energy_above_hull_meV_per_atom": 0, "magnetic_order": "none"}, "notes_on_the_results": {"notes": ["Aligned by the mean electrostatic potential, HSE06's valence-band top lies 0.75 eV below r²SCAN's, and its conduction-band bottom 0.30 eV above r²SCAN's, whose gap is 4.67 eV with the supercell's settings. These values leave out spin–orbit coupling, which narrows the ground state's gap by 0.02 eV. Unless it is said below, a deep level stays put while those edges move, so its depth changes by that edge's shift.", "At a charge of +2, it has 6 O at 2.01 Å, where In had 6 O at 2.15 Å. At a charge of +1, with one unpaired electron and 61% of the atoms' spin on one Ta, it has 6 O at 2.01 to 2.07 Å, where In had 6 O at 2.15 Å. At a charge of 0, with two unpaired electrons and 53% of the atoms' spin on one Ta, it has 6 O at 2.06 to 2.10 Å, where In had 6 O at 2.15 Å. At a charge of −1, with three unpaired electrons and 50% of the atoms' spin on one Ta, it has 6 O at 2.10 Å, where In had 6 O at 2.15 Å. At a charge of −3, with one unpaired electron and 45% of the atoms' spin on one Ta, it has 6 O at 2.09 Å, where In had 6 O at 2.15 Å.", "At a charge of +1 the defect can capture a hole from the valence-band top, which frees 4.88 eV. The atoms then move, by 1.3 amu^½ Å in mass-weighted distance, and give 0.88 eV to phonons, so the emission peaks at 4.01 eV. Of that relaxation, 0.50 eV is the correction for the cell's size, mostly for the ions' polarisation beyond it. The motion and its forces are only those within the cell. By the forces that set off that motion, the phonons' mean energy is 87 meV, and so the Huang–Rhys factor is 10. That makes the band 0.65 eV wide at half its height in the cold, and 0.67 eV at 300 K. The two states' parabolas cross 4.6 eV up, which is the classical barrier to capture without light. Any error in HSE06's gap passes into these energies. Stiff modes rule the phonons' mean energy, so the Huang–Rhys factor is a lower bound. This isn't the light of a transition within Ta's own d or f shells, which wasn't calculated. The hole is taken from its band's edge, though by this method it first traps itself in this crystal, by 0.60 eV, which would lower the zero-phonon line by as much. In our tests in GaN, this method's emission peaks were 0.15 to 0.9 eV too low.", "At a charge of −3, but for the move of the conduction-band bottom to HSE06's, electrons are bound hardly more deeply than in the perfect crystal, if at all, and may lie on the host. So that charge isn't counted. The closed shell at a charge of −2 came out unstable beside a stable open one, from whose structure it wasn't started. So a lower form or spin of it may have been missed, and its energy and levels aren't settled. Whether a charge more negative than −2 is stable isn't known, since that turns on an energy that this method can't give.", "These numbers aren't settled, and are only for information. The charges that came out stable are +2, +1, 0, −1 and −3. With the Fermi level at the valence-band top, the formation energy came out at 13.95 eV at a charge of −2, 19.47 eV at −3 and 25.31 eV at −4. Counted from the valence-band top, the runs put the level (−1/−3) at 5.72 eV.", "O₂ is taken as no richer than at 1000 K and 1 bar, and all else is at 0 K. With the Fermi level less than 3.53 eV above the valence-band top its energy is below zero, so it would form until it had pushed the Fermi level back.", "The charges +1 and 0 are stable by 0.10 eV at most, which is within this method's error, so they may not all be stable. Its structure at a charge of −2 isn't described here, and may differ by bonds that are broken or made. Each charge's spin was chosen at a k-point that splits degenerate levels, and in PBEsol unless another came close there, so a higher one may be the true one. Only the nearest neighbours are listed, so longer bonds may be left out. In such a compound of Ta, HSE06's gap may be too wide as well as too narrow, and the levels' depths err with it. The edges' error also passes into the formation energies of charged states, and of those with a shallow or localised carrier.", "Another form of this crystal is 4 meV per atom lower, so this one may be unstable to a distortion that this supercell can't hold."]}, "run_times": {"this_property": ["Our DFT code, r²SCAN single point (10 atoms, 4×4×4 k-mesh): 10 s on 4 vCPUs (AMD EPYC).", "Our DFT code, HSE06 single point with band energies (10 atoms, 48 k-points, bands at 4 k-points): 37 s on 16 vCPUs (AMD EPYC).", "Our DFT code, r²SCAN single point with band energies (10 atoms, 5×5×5 k-mesh, bands at 4 k-points): 11 s on 4 vCPUs (AMD EPYC).", "Our DFT code, r²SCAN DFPT Γ-point phonons, permittivity and Born charges with their ground state (10 atoms, 4×4×4 k-mesh, further k-points of its own for the field's response): 16 s on 16 vCPUs (AMD EPYC).", "pydefect, finite-size charge corrections, 30 runs: 2 to 5 s each on 4 vCPUs, summing to 85 s.", "Its runs, timed or not, include those on the perfect crystal, and any on an element, but not those behind its hull of competing phases."]}}